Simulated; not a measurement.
{"formula": "Ag3ReBr8", "space_group": "C222", "property": "electric field gradients and quadrupole couplings", "method": {"name": "r²SCAN+rVV10", "program": "dft", "known_error": "In our tests on 74 crystals, none a known magnet or with a U, 83 quadrupole couplings lay typically 10% from the measured ones, but small ones can be far off, and in four salts with nearly degenerate d orbitals Fe's Mössbauer splittings were mostly 1.6 to 3 times too large."}, "notes": ["The gradients are for atoms at rest. Vzz is the tensor's principal value of largest size. A coupling is the size of eQVzz/h, for the isotope's tabulated quadrupole moment Q (Stone, IAEA, INDC(NDS)-0833, 2021). A site's number counts its element's sites in the structure's order. The gradients are calculated with harder PAW data than usual, which can change the gradients at elements other than Re by about a tenth.", "Spin–orbit coupling is left out, which can move the gradients at and beside Re. In our tests it moved some heavy elements' by next to nothing, and Bi's in Bi₂Se₃ by over half.", "The gradients are those of the magnetic state, whose order, uneven filling of the orbitals or slight distortion can give a site a gradient or an asymmetry that the structure's symmetry forbids. Where it makes a site's atoms differ, the largest is given. An NQR line leaves out the hyperfine field of that order, which would split it.", "The remaining notes are on the crystal's structure and ground state.", "Without a U, r²SCAN+rVV10 can turn an insulating oxide or halide with moments into a metal.", "The magnetic orders were compared without spin–orbit coupling, which is strong on Re, and can change which is lowest.", "r²SCAN+rVV10 can give a metal moments that are too large, or that the real one lacks, and can choose the wrong order."], "caution": "Some of these results are doubtful; see the notes after them.", "structure": {"cell": {"a": 7.439, "b": 11.121, "c": 8.101}, "sites": [["Ag", "2a", 0, 0, 0], ["Ag", "4k", 0.25, 0.25, 0.7621], ["Re", "2d", 0, 0, 0.5], ["Br", "4g", 0, 0.2381, 0], ["Br", "4h", 0, 0.2271, 0.5], ["Br", "8l", 0.2417, -0.0048, 0.7159]], "relaxed_in": "r²SCAN+rVV10", "starting_structure": "a calculated one from the Alexandria database"}, "values": {"sites": {"Ag1": {"Vzz_1e21_V_per_m2": 3.78, "asymmetry": 0.99}, "Ag2": {"Vzz_1e21_V_per_m2": -3.51, "asymmetry": 0.51}, "Re": {"Vzz_1e21_V_per_m2": 1.47, "asymmetry": 0.81, "Vzz_axis": "along b (towards a neighbouring Br)", "isotope": "187Re", "quadrupole_coupling_size_MHz": 69.0, "highest_NQR_line_MHz": 18.8}, "Br1": {"Vzz_1e21_V_per_m2": -33.1, "asymmetry": 0.67, "isotope": "79Br", "quadrupole_coupling_size_MHz": 247, "highest_NQR_line_MHz": 132}, "Br2": {"Vzz_1e21_V_per_m2": -32.1, "asymmetry": 0.58, "isotope": "79Br", "quadrupole_coupling_size_MHz": 240, "highest_NQR_line_MHz": 126}, "Br3": {"Vzz_1e21_V_per_m2": 26.9, "asymmetry": 0.1, "isotope": "79Br", "quadrupole_coupling_size_MHz": 201, "highest_NQR_line_MHz": 101}}}, "ground_state": {"method": "r²SCAN+rVV10", "program": "dft", "energy_above_hull_meV_per_atom": 19, "magnetic_order": "antiferromagnetic"}, "notes_on_the_results": {"notes": ["At Re, a coarser mesh of k-points changes the gradient by 16%.", "By Löwdin's projections, Re's d orbitals hold 5.43 electrons, and dxy + dx²−y² − (dxz + dyz)/2 − dz² is −0.01, with z along the axis of Vzz. These counts move charge from anions to cations, so they compare only between sites with like neighbours, and to about 0.03 electron. A positive imbalance makes Vzz more positive, but uneven p orbitals, which aren't counted, often outweigh it.", "At Ag1, Ag2, Br1, Br2 and Br3, a coarser mesh of k-points may change the gradient by up to a quarter, or by 0.04 × 10²¹ V/m² where it is small.", "Where the asymmetry is near 1, Vzz's sign and axis say little.", "The remaining notes are on the crystal's structure and ground state.", "The ground state's Fermi level lies about 0.5 eV below a gap of about 0.6 eV, with 2 holes between them for every 24 atoms."]}, "run_times": {"this_property": ["r²SCAN+rVV10 single point with electric field gradients (24 atoms, 288 k-points, spin-polarised, 800 eV cutoff): 6.4 min on 32 vCPUs (Intel Xeon).", "r²SCAN+rVV10 single point with electric field gradients (24 atoms, 144 k-points, spin-polarised, 800 eV cutoff): 11 min on 16 vCPUs (Intel Xeon).", "r²SCAN+rVV10 single point (24 atoms, 144 k-points, spin-polarised): 2.8 min on 16 vCPUs (Intel Xeon).", "Together these used 7.0 vCPU-hours."]}}